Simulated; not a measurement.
{"material": "Pm-3m LaMg(100) on P6/mmm MgB₂(10-11)", "family": "joints between two conductors", "design": {"substrate": "MgB2", "film": "LaMg", "fit": 1}, "method": "One abrupt interface between two stoichiometric slabs in vacuum, at 0 K, with the film strained to the substrate. Indices are on the axes of each space group's standard setting. Each crystal was relaxed beforehand in r²SCAN+rVV10 in VASP. The learned potential PET-MAD ranked its faces and endings, and with D3 chose the arrangement, and but for magnetic metals and some other magnets set the film's thinning and inner displacements and each slab's far face, which DFT holds as they are. r²SCAN+rVV10 in our DFT code (PAW, 480 eV, dipole correction) relaxed up to 6 Å on each side of the interface, and the same atoms of each slab alone, for up to three pairs of endings. The values are those of the pair with the highest work of separation less the cost of its two cuts, which is the potential's less what the bare slabs gain in DFT.", "check_against_measurements": {"summary": "The works were compared with published values for 30 pairs. The 6 pairs of solid elements, whose values rest on estimated surface energies, were 0.27 J/m² off (root mean square), but the 24 of a metal on a carbide, nitride or boride, mostly measured as liquid drops and then raised by 28% (the median by which the solid metals' calculated surface energies exceed their liquids' measured surface tensions), were 1.3 J/m² too high on average, and their differences hardly beat predicting none (1.15 against 1.26 J/m²). The work functions of 41 faces, nearly all of elements, were 0.31 eV off, and 0.11 eV too low on average. Works between other compounds, and the distance, are unchecked. About a fifth of the library was added after this comparison: most of its magnets, ordered alloys and semimetals, every crystal of over 24 atoms, and those with Pr, Nd or a noble gas.", "properties": {"work of separation": {"bar": "missed, with an error in a change of 1.18 J/m², against a bar of 0.45 and 1.44 for predicting no change", "least_change_taken_as_resolved": "1.45 J/m²"}, "contact potential": {"bar": "missed, with an error in a change of 0.41 eV, against a bar of 0.30 and 0.82 for predicting no change", "least_change_taken_as_resolved": "0.45 eV"}}}, "warnings": ["Nothing tests how far the two crystals would react in time, or whether this interface could be grown. Other faces, endings or oxygen contents can give very different values."], "substrate": {"formula": "MgB2", "space_group": "P6/mmm", "lattice_lengths_A": [3.068, 3.068, 3.491], "face": "(10-11)", "cells_in_the_ending": 1, "outer_planes_before_relaxing": "B, Mg at 0.4 Å, B at 0.7 Å, B at 2.1 Å", "on_the_relaxed_bare_face": "each element's outermost atom lies at a depth of 0.0 Å for B and 0.2 Å for Mg", "bare_work_function_eV": 3.61}, "film": {"formula": "LaMg", "space_group": "Pm-3m", "lattice_lengths_A": [3.963, 3.963, 3.963], "face": "(100)", "cells_in_the_ending": 1, "outer_planes_before_relaxing": "La, Mg at 2.0 Å", "on_the_relaxed_bare_face": "each element's outermost atom lies at a depth of 0.0 Å for La and 1.8 Å for Mg", "note": "The lattice lengths are the unstrained crystal's, and the bare levels the strained film's.", "bare_work_function_eV": 2.52}, "fit": "5 cells of LaMg(100) on 6 of MgB₂(10-11), with [02-1] along [10-1-2], in 80.7 Å² and 138 atoms; the film is strained by +3.8% and −1.0% in the plane and −2.2% along its normal", "values": {"work_of_separation_J_per_m2": 2.17, "shortest_distance_across_A": 2.56, "contact_potential_eV": -1.09}, "standard_errors": {}, "definitions": {"work_of_separation_J_per_m2": "The energy to part the interface into two relaxed slabs, with the film still strained.", "shortest_distance_across_A": "The shortest distance between an atom of the substrate and one of the film.", "contact_potential_eV": "The film's work function less the substrate's, on the bare faces that join."}, "search": ["the learned potential PET-MAD, with D3's dispersion, relaxed 32 placings of 2 pairs of endings, and has a work of separation of 2.35 J/m² for this one", "MgB₂ ends, before relaxing and in one cell of its face, in B, Mg at 0.4 Å, B at 0.7 Å, B at 2.1 Å", "LaMg ends, before relaxing and in one cell of its face, in La, Mg at 2.0 Å"], "other_endings": ["in the same DFT with LaMg ending in Mg, La at 2.0 Å, which ranks 0.24 J/m² behind: contact potential −0.06 eV and work of separation 1.92 J/m², with a bare work function of 3.55 eV for LaMg and Mg–B nearest across (its joined cell's furthest atom, of La, moved 1.16 Å; less sure, for a slab that may have changed form)"], "bonding": "shortest distance across 2.56 Å (La–B, the film's atom first); contacts within 1.17 times their covalent radii and 0.7 Å of both atoms' shortest: La–B 18.6 per nm² at 2.56–2.97 Å, La–Mg 6.2 per nm² at 3.02–3.32 Å", "structure": {"cell_A": [[0.0, 8.774, 0.0], [-9.203, 0.0, 0.0], [0.0, 0.0, 38.4]], "symbols": "B Mg B B Mg B B Mg B B Mg B B Mg B B Mg B B Mg B B Mg B B Mg B B Mg B B Mg B B Mg B B Mg B B Mg B B Mg B B Mg B B Mg B B Mg B B Mg B B Mg B B Mg B B Mg B B Mg B B Mg B B Mg B B Mg B B Mg B B Mg B B Mg B B Mg B B Mg B B Mg B B Mg B B Mg B B Mg B B Mg B Mg La Mg La Mg La Mg La Mg La Mg La Mg La Mg La Mg La Mg La Mg La Mg La Mg La Mg La Mg La", "substrate_atoms": 108, "positions_from_the_learned_potential_A": [[-6.13, 2.81, 7.66], [-4.61, 0.82, 7.79], [-4.6, 3.26, 8.0], [-4.6, 4.34, 9.57], [-6.14, 2.36, 10.01], [-4.6, 0.42, 10.26], [-4.6, 1.48, 11.69], [-4.6, 3.95, 12.05], [-6.14, 2.02, 12.38], [-6.14, 3.1, 13.79], [-4.6, 1.17, 14.13], [-4.6, 3.63, 14.49], [-6.13, 0.34, 15.87], [-6.13, 2.76, 16.21], [-4.59, 0.82, 16.56], [-4.6, 1.87, 18.02], [-6.21, 8.72, 18.21], [-6.1, 2.35, 18.66], [-7.67, 7.19, 7.66], [-6.14, 5.21, 7.79], [-6.13, 7.64, 8.0], [-6.13, 8.72, 9.57], [-7.67, 6.75, 10.01], [-6.14, 4.81, 10.26], [-6.13, 5.87, 11.69], [-6.14, 8.34, 12.05], [-7.67, 6.41, 12.38], [-7.67, 7.48, 13.79], [-6.13, 5.56, 14.12], [-6.14, 8.03, 14.47], [-7.67, 4.73, 15.84], [-7.68, 7.17, 16.16], [-6.12, 5.23, 16.54], [-6.13, 6.34, 17.98], [-7.69, 4.5, 18.13], [-7.66, 6.84, 18.52], [-3.07, 2.81, 7.66], [-1.54, 0.82, 7.79], [-1.53, 3.26, 8.0], [-1.53, 4.34, 9.57], [-3.07, 2.36, 10.01], [-1.53, 0.42, 10.26], [-1.53, 1.48, 11.69], [-1.54, 3.95, 12.05], [-3.07, 2.02, 12.38], [-3.07, 3.1, 13.79], [-1.54, 1.17, 14.13], [-1.54, 3.63, 14.49], [-3.06, 0.32, 15.88], [-3.07, 2.76, 16.25], [-1.54, 0.86, 16.57], [-1.53, 1.95, 18.05], [-3.02, 8.7, 18.3], [-3.1, 2.3, 18.73], [-4.6, 7.19, 7.66], [-3.07, 5.21, 7.79], [-3.07, 7.64, 8.0], [-3.07, 8.72, 9.57], [-4.6, 6.75, 10.01], [-3.07, 4.81, 10.26], [-3.07, 5.87, 11.69], [-3.07, 8.34, 12.05], [-4.6, 6.41, 12.38], [-4.6, 7.48, 13.79], [-3.07, 5.55, 14.13], [-3.06, 8.02, 14.48], [-4.59, 4.7, 15.9], [-4.59, 7.15, 16.19], [-3.07, 5.21, 16.59], [-3.07, 6.3, 18.04], [-4.67, 4.3, 18.34], [-4.61, 6.82, 18.58], [-9.2, 2.81, 7.66], [-7.67, 0.82, 7.79], [-7.67, 3.26, 8.0], [-7.67, 4.34, 9.57], [-0.0, 2.36, 10.01], [-7.67, 0.42, 10.26], [-7.67, 1.48, 11.69], [-7.67, 3.95, 12.05], [-9.2, 2.02, 12.38], [-0.0, 3.1, 13.79], [-7.67, 1.18, 14.12], [-7.67, 3.64, 14.47], [-0.0, 0.36, 15.87], [-0.01, 2.78, 16.22], [-7.67, 0.88, 16.56], [-7.66, 1.99, 18.06], [-9.18, 0.08, 18.24], [-9.19, 2.43, 18.68], [-1.53, 7.19, 7.66], [-0.0, 5.21, 7.79], [-9.2, 7.64, 8.0], [-9.2, 8.72, 9.57], [-1.54, 6.75, 10.01], [-0.0, 4.81, 10.26], [-9.2, 5.87, 11.69], [-0.0, 8.34, 12.05], [-1.53, 6.41, 12.38], [-1.53, 7.48, 13.79], [-0.01, 5.56, 14.12], [-0.0, 8.03, 14.48], [-1.55, 4.71, 15.9], [-1.54, 7.16, 16.23], [-0.02, 5.26, 16.54], [-0.01, 6.36, 18.02], [-1.49, 4.39, 18.36], [-1.53, 6.75, 18.74], [-4.27, 2.94, 30.74], [-7.04, 3.82, 28.81], [-4.28, 2.94, 26.87], [-7.08, 3.76, 24.9], [-4.19, 3.28, 23.06], [-7.47, 3.02, 20.79], [-0.59, 4.69, 30.74], [-3.36, 5.57, 28.81], [-0.6, 4.7, 26.87], [-3.39, 5.67, 25.05], [-0.79, 4.67, 23.02], [-3.3, 6.03, 20.8], [-2.43, 8.2, 30.74], [-5.2, 0.31, 28.81], [-2.44, 8.21, 26.87], [-5.15, 0.38, 24.91], [-2.28, 8.22, 23.07], [-4.81, 1.07, 20.78], [-7.95, 1.18, 30.74], [-1.52, 2.06, 28.81], [-7.96, 1.19, 26.87], [-1.52, 2.07, 25.02], [-8.02, 0.83, 23.07], [-1.52, 2.0, 20.85], [-6.11, 6.45, 30.74], [-8.88, 7.33, 28.81], [-6.12, 6.45, 26.87], [-8.86, 7.22, 25.05], [-6.1, 6.47, 22.98], [-8.9, 6.89, 20.78]], "relaxed_positions_A": [[-6.13, 2.81, 7.66], [-4.61, 0.82, 7.79], [-4.6, 3.26, 8.0], [-4.6, 4.34, 9.57], [-6.14, 2.36, 10.01], [-4.6, 0.42, 10.26], [-4.6, 1.48, 11.69], [-4.6, 3.95, 12.05], [-6.14, 2.02, 12.38], [-6.14, 3.1, 13.79], [-4.6, 1.16, 14.13], [-4.6, 3.61, 14.48], [-6.13, 0.32, 15.93], [-6.13, 2.75, 16.23], [-4.6, 0.8, 16.6], [-4.6, 1.85, 18.09], [-6.19, 8.69, 18.3], [-6.11, 2.33, 18.71], [-7.67, 7.19, 7.66], [-6.14, 5.21, 7.79], [-6.13, 7.64, 8.0], [-6.13, 8.72, 9.57], [-7.67, 6.75, 10.01], [-6.14, 4.81, 10.26], [-6.13, 5.87, 11.69], [-6.14, 8.34, 12.05], [-7.67, 6.41, 12.38], [-7.67, 7.48, 13.79], [-6.13, 5.55, 14.13], [-6.14, 8.01, 14.49], [-7.67, 4.72, 15.9], [-7.67, 7.17, 16.17], [-6.13, 5.18, 16.58], [-6.13, 6.3, 18.11], [-7.68, 4.45, 18.2], [-7.68, 6.82, 18.53], [-3.07, 2.81, 7.66], [-1.54, 0.82, 7.79], [-1.53, 3.26, 8.0], [-1.53, 4.34, 9.57], [-3.07, 2.36, 10.01], [-1.53, 0.42, 10.26], [-1.53, 1.48, 11.69], [-1.54, 3.95, 12.05], [-3.07, 2.02, 12.38], [-3.07, 3.1, 13.79], [-1.54, 1.17, 14.14], [-1.54, 3.61, 14.49], [-3.07, 0.31, 15.94], [-3.07, 2.75, 16.27], [-1.54, 0.84, 16.62], [-1.53, 1.92, 18.12], [-3.03, 8.68, 18.4], [-3.1, 2.27, 18.76], [-4.6, 7.19, 7.66], [-3.07, 5.21, 7.79], [-3.07, 7.64, 8.0], [-3.07, 8.72, 9.57], [-4.6, 6.75, 10.01], [-3.07, 4.81, 10.26], [-3.07, 5.87, 11.69], [-3.07, 8.34, 12.05], [-4.6, 6.41, 12.38], [-4.6, 7.48, 13.79], [-3.07, 5.54, 14.14], [-3.07, 8.0, 14.5], [-4.6, 4.69, 15.95], [-4.59, 7.15, 16.21], [-3.07, 5.19, 16.62], [-3.06, 6.27, 18.1], [-4.65, 4.27, 18.43], [-4.6, 6.78, 18.61], [-9.2, 2.81, 7.66], [-7.67, 0.82, 7.79], [-7.67, 3.26, 8.0], [-7.67, 4.34, 9.57], [-0.0, 2.36, 10.01], [-7.67, 0.42, 10.26], [-7.67, 1.48, 11.69], [-7.67, 3.95, 12.05], [-9.2, 2.02, 12.38], [0.0, 3.1, 13.79], [-7.67, 1.17, 14.14], [-7.67, 3.62, 14.47], [-0.0, 0.34, 15.93], [-0.01, 2.77, 16.23], [-7.66, 0.84, 16.6], [-7.67, 1.96, 18.15], [-9.18, 0.04, 18.32], [-9.19, 2.41, 18.73], [-1.53, 7.19, 7.66], [-0.0, 5.21, 7.79], [-9.2, 7.64, 8.0], [-9.2, 8.72, 9.57], [-1.54, 6.75, 10.01], [-0.0, 4.81, 10.26], [-9.2, 5.87, 11.69], [-0.0, 8.34, 12.05], [-1.53, 6.41, 12.38], [-1.53, 7.48, 13.79], [-0.01, 5.55, 14.13], [-0.01, 8.02, 14.49], [-1.54, 4.7, 15.94], [-1.54, 7.15, 16.25], [-0.01, 5.22, 16.58], [-0.02, 6.33, 18.08], [-1.5, 4.36, 18.43], [-1.53, 6.7, 18.77], [-4.25, 2.97, 30.87], [-7.02, 3.85, 28.94], [-4.25, 2.97, 27.0], [-7.08, 3.79, 24.99], [-4.19, 3.34, 23.17], [-7.51, 3.08, 20.88], [-0.57, 4.72, 30.87], [-3.33, 5.6, 28.94], [-0.57, 4.73, 27.0], [-3.35, 5.7, 25.2], [-0.78, 4.75, 23.16], [-3.36, 6.14, 20.85], [-2.41, 8.23, 30.87], [-5.17, 0.34, 28.94], [-2.41, 8.24, 27.0], [-5.1, 0.39, 24.97], [-2.22, 8.24, 23.2], [-4.85, 1.14, 20.87], [-7.93, 1.21, 30.87], [-1.49, 2.09, 28.94], [-7.93, 1.22, 27.0], [-1.49, 2.11, 25.12], [-7.98, 0.81, 23.14], [-1.52, 2.06, 20.91], [-6.09, 6.48, 30.87], [-8.86, 7.36, 28.94], [-6.09, 6.48, 27.0], [-8.84, 7.25, 25.19], [-6.11, 6.47, 23.14], [-8.81, 6.88, 20.83]], "largest_force_eV_per_A": 0.051}, "run_times": ["structure search with the learned potential PET-MAD and D3 (138 atoms): 207 s on 16 vCPUs (Intel Xeon).", "r²SCAN+rVV10 relaxation of a slab in our DFT code, 3 runs (108 to 138 atoms): 127 to 803 s each on 16 vCPUs (Intel Xeon).", "r²SCAN+rVV10 single point of a slab in our DFT code, 2 runs (108 to 138 atoms): 98 to 148 s each on 16 vCPUs (Intel Xeon).", "r²SCAN+rVV10 relaxation of a slab in our DFT code, 2 runs (30 atoms): 76 to 88 s each on 16 vCPUs (AMD EPYC, Intel Xeon).", "r²SCAN+rVV10 single point of a slab in our DFT code, 3 runs (30 to 138 atoms): 115 to 775 s each on 16 vCPUs (Intel Xeon)."]}